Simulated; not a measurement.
{"material": "amorphous SiO₂/largely crystalline HfO₂ with an oxide layer of 50% Lu and 50% P", "family": "dipole layers between amorphous silica and largely crystalline hafnia", "design": {"dopant": "P", "codopant": "Lu", "share": 50}, "added_cations_1e14_per_cm2": {"Lu": 3.63, "P": 3.63}, "method": "Learned potentials made this structure. NEP89 quenched the two films, and PET-MAD relaxed them, and then, with every mass set to 25 u, melted the middle of the stack at 5000 K, held it at 3200 K for 4.5 ps, cooled it to 1400 K in 9 ps and then to 100 K, and relaxed it. r²SCAN at 500 eV (PAW, Γ point, dipole correction) then relaxed it for up to 12 steps, towards 0.12 eV/Å. Atoms tagged 0 stayed where the potentials put them, and those tagged 2 moved as one body. The undoped stacks' and crystalline oxides' values were calculated beforehand in the DFT code, with the same PAW files. A threshold shift is the vacuum step of a blank, which is the same stack with a layer of HfO₂, less this stack's. In trials with P alone, no chain of bonds joined the silica to the hafnia in 3 of 16 cells. The shift of such a cell is that of two separate faces with the oxide between them, and not of a bonded gate stack.", "check_against_measurements": "This method missed its check: for six elements, differences between mean shifts were 0.32 V off, where 0.25 was allowed and predicting no change gives 0.44. That supports a large change's direction, and not its size. The other quantities are unchecked. No measured shift was compared for Lu. No measured shift was compared for P.", "limits": "There is no silicon channel, gate metal or fixed charge, and the layer was put at the interface by hand. The potentials have no explicit long-range electrostatics. PET-MAD's energies favour large dipoles more than r²SCAN's do, so it probably exaggerates differences between layers. The slab's free faces can set its gap. The melt's height is fixed by an assumed volume for each oxide, which the added thickness mostly repeats.", "note": "This is one small glass. Its step scatters from glass to glass by 0.6 to 1.2 V, depending on the layer, so only the mean of many is a prediction. A state's shares are as the DFT code divides it among the atoms, and another division would give other shares.", "zero_of_the_shifts": "The blank only adds HfO₂ to HfO₂, which should shift nothing, yet its vacuum step lies 0.26 ± 0.05 V from that of the stack with no layer, for an unknown cause. So the zero of these shifts is unsure by about that much, and those from the blank were mostly more negative than the measured ones.", "threshold_shift_of_all_cells_V": {"mean": -0.295, "standard_error": 0.094, "cells": 126, "mean_from_the_stack_with_no_layer": -0.034}, "r2SCAN": {"vacuum_step_hafnia_less_silica_eV": -0.781, "slab_gap_eV": 4.336, "highest_filled_state_shares": {"Si": 0.0, "O": 0.95, "Hf": 0.05, "P": 0.0, "Lu": 0.0}, "lowest_empty_state_shares": {"Si": 0.0, "O": 0.41, "Hf": 0.56, "P": 0.0, "Lu": 0.02}, "threshold_shift_V": -0.746, "largest_force_left_eV_per_angstrom": 0.203, "dopants": {"Lu": {"effective_coordination_number": 5.53, "oxygen_bond_angstrom": 2.237, "share_of_its_oxygens_on_Si": 0.33, "share_of_its_oxygens_on_Hf": 0.33}, "P": {"effective_coordination_number": 3.92, "oxygen_bond_angstrom": 1.539, "share_of_its_oxygens_on_Si": 0.06, "share_of_its_oxygens_on_Hf": 0.38}}, "Si_O_Si_bridges": 45, "oxygens_on_one_Si": 6, "O_O_bonds": 0}, "structure_from_the_learned_potentials": {"cell_angstrom": [10.5, 10.5, 30.0], "elements": "Si Si O O Si O Si O Si Si O O O O O O Si O O Si O O Si O O O O O Si O O O O Si O O Si Si O O Si O Si Si O O Si Si O O O O O O Si O O O O O O O Si O O Si O Si Si O O Si O O O Hf Hf O Hf Hf O Hf Hf O O O O O O Hf O O O O O O O O O Hf Hf O O O Hf Hf O O O Hf O O O O Hf O Hf O O Hf Hf O Hf Hf Hf Hf O O O O O Hf O Hf O O O O O Hf O O O Hf O O O O O O O P Lu Lu O P O O Lu O Lu O O O P O O P", "tags": "101011110001111000100001101100000001100111100011101010011100011000010001112212221112122122111221222121121112122221211122121121211122221121211122111111111111111111111111", "positions_angstrom": [[0.305, 4.95, 11.198], [3.743, 7.962, 6.384], [9.376, 8.03, 13.564], [6.683, 7.696, 8.279], [0.08, 7.62, 14.573], [1.33, 8.041, 9.59], [6.013, 9.675, 12.218], [2.708, 5.634, 9.417], [7.82, 4.75, 7.437], [2.595, 2.684, 7.713], [5.491, 1.182, 6.55], [2.426, 0.538, 12.685], [4.202, 5.696, 12.6], [5.087, 0.385, 12.916], [5.987, 9.938, 10.616], [7.615, 5.301, 8.955], [2.109, 6.927, 8.693], [10.08, 1.79, 8.55], [6.164, 6.53, 10.785], [6.416, 6.373, 9.163], [4.412, 10.348, 8.512], [3.906, 3.559, 8.033], [4.159, 0.345, 6.976], [7.61, 9.708, 12.612], [5.33, 8.24, 12.531], [9.396, 4.462, 7.274], [3.668, 2.899, 12.715], [4.147, 1.27, 10.703], [6.806, 7.455, 6.667], [1.114, 6.364, 7.561], [6.284, 1.548, 9.047], [2.072, 2.208, 9.15], [2.573, 7.153, 5.532], [4.028, 4.717, 9.153], [5.128, 5.672, 8.5], [0.141, 3.85, 10.013], [10.213, 7.822, 9.776], [6.64, 1.864, 7.481], [7.368, 5.939, 6.412], [1.879, 4.742, 11.769], [0.845, 0.976, 12.521], [9.896, 4.682, 12.473], [9.154, 9.195, 12.449], [9.496, 8.738, 6.739], [3.752, 9.564, 6.084], [1.523, 3.654, 7.04], [3.864, 1.317, 12.294], [0.557, 2.346, 9.692], [4.309, 4.099, 10.596], [0.493, 5.216, 5.344], [6.417, 6.114, 13.636], [6.892, 3.44, 7.204], [0.609, 0.535, 15.596], [9.544, 8.254, 8.3], [1.056, 6.641, 5.969], [10.278, 6.306, 10.41], [9.478, 8.731, 10.918], [0.494, 1.513, 11.07], [3.296, 7.754, 7.948], [2.926, 1.389, 6.823], [8.011, 1.134, 7.084], [10.26, 10.338, 12.848], [3.454, 4.373, 11.96], [10.473, 7.84, 5.787], [5.292, 7.533, 6.051], [9.605, 1.288, 7.056], [10.063, 10.273, 6.674], [5.214, 0.536, 9.726], [0.107, 3.94, 6.336], [7.954, 8.522, 6.197], [10.096, 2.412, 5.947], [5.619, 6.617, 12.354], [0.454, 3.833, 18.979], [1.506, 8.052, 13.993], [1.96, 4.028, 22.839], [8.68, 0.526, 24.221], [7.11, 2.317, 19.379], [4.679, 7.532, 22.646], [3.433, 0.529, 24.23], [6.094, 2.278, 23.12], [8.579, 9.025, 20.33], [1.834, 9.486, 19.169], [1.647, 2.335, 19.247], [9.931, 4.031, 22.635], [8.596, 2.229, 20.81], [9.93, 0.53, 22.639], [4.729, 2.282, 24.597], [5.834, 9.493, 20.926], [4.679, 0.532, 22.643], [0.847, 5.779, 23.121], [0.513, 0.57, 18.984], [5.728, 9.077, 17.472], [8.149, 0.548, 18.982], [9.928, 7.53, 22.636], [1.96, 7.531, 22.841], [5.605, 0.768, 18.914], [9.978, 2.281, 24.595], [7.538, 9.28, 24.645], [7.537, 5.774, 24.65], [6.861, 9.473, 19.218], [6.094, 9.279, 23.123], [3.268, 2.528, 20.51], [5.752, 4.013, 19.15], [2.287, 2.279, 24.656], [9.856, 7.364, 20.47], [9.62, 0.45, 20.494], [3.428, 5.923, 20.267], [2.288, 9.279, 24.655], [0.638, 9.319, 20.942], [3.432, 7.529, 24.232], [7.209, 0.528, 22.829], [4.679, 4.036, 22.645], [1.959, 0.529, 22.842], [3.416, 9.182, 20.339], [0.847, 2.278, 23.124], [5.802, 2.206, 21.019], [7.167, 5.612, 19.12], [5.868, 5.737, 21.048], [9.979, 9.275, 24.595], [8.683, 7.525, 24.222], [9.733, 4.051, 20.511], [7.536, 2.276, 24.644], [4.366, 0.698, 20.472], [4.627, 7.434, 20.568], [0.846, 9.278, 23.124], [0.044, 6.714, 17.297], [7.21, 4.029, 22.83], [8.892, 6.686, 18.356], [8.489, 5.822, 20.675], [4.19, 5.657, 17.422], [7.206, 7.527, 22.837], [3.432, 4.028, 24.231], [9.978, 5.776, 24.592], [8.682, 4.026, 24.22], [0.503, 5.771, 21.022], [0.496, 3.106, 15.897], [4.729, 5.78, 24.607], [0.201, 8.356, 16.094], [2.286, 5.779, 24.651], [4.42, 4.234, 20.585], [0.701, 7.834, 18.841], [8.301, 3.921, 18.986], [4.731, 9.281, 24.601], [6.092, 5.776, 23.128], [4.217, 10.323, 15.927], [7.981, 3.46, 15.252], [6.195, 7.459, 19.267], [0.699, 2.166, 13.691], [5.43, 3.466, 15.539], [4.505, 7.867, 15.603], [2.994, 3.439, 17.718], [6.824, 3.606, 16.226], [5.03, 5.743, 15.296], [9.772, 4.181, 14.439], [0.614, 2.209, 21.004], [2.956, 4.875, 16.999], [3.023, 0.752, 18.705], [6.85, 5.044, 16.828], [2.089, 9.535, 15.334], [2.676, 1.806, 15.392], [4.39, 1.836, 16.88], [3.047, 8.796, 17.384], [1.654, 5.579, 17.401], [6.727, 2.416, 17.225], [1.163, 1.918, 15.251], [3.038, 4.773, 15.472], [10.232, 6.121, 15.203], [4.47, 8.961, 16.655]]}, "structure_after_r2SCAN": {"cell_angstrom": [10.5, 10.5, 30.0], "elements": "Si Si O O Si O Si O Si Si O O O O O O Si O O Si O O Si O O O O O Si O O O O Si O O Si Si O O Si O Si Si O O Si Si O O O O O O Si O O O O O O O Si O O Si O Si Si O O Si O O O Hf Hf O Hf Hf O Hf Hf O O O O O O Hf O O O O O O O O O Hf Hf O O O Hf Hf O O O Hf O O O O Hf O Hf O O Hf Hf O Hf Hf Hf Hf O O O O O Hf O Hf O O O O O Hf O O O Hf O O O O O O O P Lu Lu O P O O Lu O Lu O O O P O O P", "tags": "101011110001111000100001101100000001100111100011101010011100011000010001112212221112122122111221222121121112122221211122121121211122221121211122111111111111111111111111", "positions_angstrom": [[0.34, 4.953, 11.195], [3.743, 7.962, 6.384], [9.32, 7.891, 13.423], [6.683, 7.696, 8.279], [0.104, 7.363, 14.259], [1.334, 8.043, 9.588], [6.007, 9.693, 12.185], [2.707, 5.629, 9.406], [7.82, 4.75, 7.437], [2.595, 2.684, 7.713], [5.491, 1.182, 6.55], [2.434, 0.45, 12.678], [4.274, 5.687, 12.6], [5.103, 0.406, 12.889], [6.037, 9.973, 10.591], [7.615, 5.301, 8.955], [2.109, 6.927, 8.693], [10.08, 1.79, 8.55], [6.177, 6.579, 10.751], [6.416, 6.373, 9.163], [4.412, 10.348, 8.512], [3.906, 3.559, 8.033], [4.159, 0.345, 6.976], [7.592, 9.664, 12.611], [5.203, 8.299, 12.412], [9.396, 4.462, 7.274], [3.635, 2.877, 12.659], [4.121, 1.24, 10.686], [6.806, 7.455, 6.667], [1.114, 6.364, 7.561], [6.284, 1.548, 9.047], [2.072, 2.208, 9.15], [2.573, 7.153, 5.532], [4.028, 4.717, 9.153], [5.128, 5.672, 8.5], [0.158, 3.825, 10.041], [10.219, 7.813, 9.765], [6.64, 1.864, 7.481], [7.368, 5.939, 6.412], [1.918, 4.764, 11.749], [0.836, 0.906, 12.503], [9.944, 4.676, 12.474], [9.125, 9.132, 12.407], [9.496, 8.738, 6.739], [3.752, 9.564, 6.084], [1.523, 3.654, 7.04], [3.86, 1.304, 12.276], [0.562, 2.326, 9.698], [4.338, 4.116, 10.594], [0.493, 5.216, 5.344], [6.507, 6.346, 13.538], [6.892, 3.44, 7.204], [1.153, 0.34, 15.401], [9.544, 8.254, 8.3], [1.056, 6.641, 5.969], [10.294, 6.297, 10.397], [9.452, 8.739, 10.863], [0.503, 1.443, 11.051], [3.296, 7.754, 7.948], [2.926, 1.389, 6.823], [8.011, 1.134, 7.084], [10.271, 10.245, 12.842], [3.478, 4.376, 11.958], [10.473, 7.84, 5.787], [5.292, 7.533, 6.051], [9.605, 1.288, 7.056], [10.063, 10.273, 6.674], [5.214, 0.539, 9.719], [0.107, 3.94, 6.336], [7.954, 8.522, 6.197], [10.096, 2.412, 5.947], [5.623, 6.697, 12.28], [0.307, 4.199, 18.514], [1.461, 7.636, 13.456], [1.818, 4.33, 22.41], [8.538, 0.829, 23.792], [7.004, 2.596, 19.017], [4.537, 7.835, 22.217], [3.291, 0.832, 23.802], [5.952, 2.581, 22.691], [8.436, 9.318, 19.925], [1.728, 9.795, 18.754], [1.487, 2.657, 18.788], [9.789, 4.334, 22.206], [8.474, 2.519, 20.424], [9.788, 0.832, 22.21], [4.587, 2.585, 24.168], [5.697, 9.773, 20.501], [4.537, 0.835, 22.214], [0.705, 6.082, 22.692], [0.386, 0.871, 18.578], [5.874, 9.284, 16.895], [8.028, 0.839, 18.594], [9.786, 7.833, 22.207], [1.818, 7.833, 22.412], [5.462, 0.987, 18.497], [9.836, 2.584, 24.166], [7.396, 9.582, 24.216], [7.395, 6.077, 24.221], [6.75, 9.742, 18.799], [5.952, 9.582, 22.694], [3.112, 2.797, 20.108], [5.651, 4.271, 18.782], [2.145, 2.582, 24.227], [9.71, 7.676, 20.057], [9.495, 0.738, 20.069], [3.267, 6.205, 19.894], [2.146, 9.582, 24.226], [0.488, 9.621, 20.52], [3.29, 7.832, 23.803], [7.067, 0.831, 22.4], [4.537, 4.339, 22.216], [1.817, 0.832, 22.413], [3.229, 9.531, 20.044], [0.704, 2.581, 22.695], [5.66, 2.47, 20.604], [7.024, 5.903, 18.779], [5.703, 6.044, 20.616], [9.836, 9.578, 24.166], [8.541, 7.828, 23.793], [9.605, 4.361, 20.096], [7.394, 2.579, 24.215], [4.216, 0.975, 20.086], [4.447, 7.735, 20.137], [0.704, 9.581, 22.695], [0.027, 6.793, 17.068], [7.068, 4.332, 22.401], [8.807, 6.944, 18.035], [8.329, 6.119, 20.322], [4.288, 5.952, 17.163], [7.064, 7.829, 22.408], [3.29, 4.331, 23.802], [9.836, 6.079, 24.163], [8.54, 4.329, 23.791], [0.362, 6.08, 20.579], [0.446, 2.763, 15.981], [4.587, 6.082, 24.178], [0.42, 8.241, 15.651], [2.144, 6.082, 24.222], [4.257, 4.508, 20.156], [0.567, 8.168, 18.42], [8.167, 4.214, 18.615], [4.589, 9.584, 24.172], [5.95, 6.079, 22.699], [4.1, 10.548, 15.676], [7.938, 3.504, 14.934], [6.029, 7.76, 18.848], [0.7, 2.095, 13.66], [5.386, 3.696, 15.145], [4.254, 8.149, 15.247], [3.028, 3.782, 17.527], [6.761, 3.783, 15.853], [5.03, 5.94, 15.06], [9.873, 3.982, 14.395], [0.482, 2.56, 20.551], [3.012, 5.197, 16.808], [2.89, 1.064, 18.283], [6.842, 5.224, 16.425], [2.282, 9.14, 14.686], [2.78, 2.232, 15.184], [4.345, 2.019, 16.672], [3.256, 8.941, 17.346], [1.787, 5.955, 17.3], [6.623, 2.633, 16.882], [1.338, 1.832, 15.181], [2.979, 5.101, 15.284], [10.222, 5.975, 15.074], [4.452, 9.215, 16.375]]}, "run_times": ["melt and quench of 2 cells with the learned potential PET-MAD, 64 runs (168 atoms): 2,691 to 5,800 s each on 4 vCPUs (AMD EPYC, Intel Xeon).", "r²SCAN relaxation, 128 runs (168 atoms): 142 to 1,393 s each on 16 vCPUs (AMD EPYC, Intel Xeon).", "HSE06 single point, 4 runs (168 atoms): 432 to 876 s each on 16 vCPUs (AMD EPYC, Intel Xeon)."]}